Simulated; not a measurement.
{"formula": "La6MoO12", "space_group": "R-3", "property": "point defect", "of": {"defect": "F on O's site", "site": ["O", "18f", 0.0403, 0.1754, 0.8939]}, "method": {"name": "HSE06 supercell at one k-point, with the atoms held where r²SCAN left them after a search in PBEsol, and corrected for its size", "program": "VASP 6.6.1, with our DFT code for the band gap and the permittivities, and pydefect 0.10.1 for the correction", "known_error": "Twenty donors' levels were 0.13 eV from measured ones on average, but the eight deeper than 0.1 eV were 0.3 off and the worst 1.2."}, "notes": ["Only the nearest neighbours are listed, so longer bonds may be left out.", "In such a compound of Mo, HSE06's gap may be too wide as well as too narrow, and the levels' depths err with it.", "The remaining notes are on the crystal's structure and ground state.", "The gap in r²SCAN is typically 20 to 30% too narrow, by our tests."], "caution": "Some of these results are doubtful; see the notes after them.", "structure": {"cell": {"a": 10.294, "c": 9.939}, "sites": [["La", "18f", 0.0482, 0.2566, 0.6486], ["Mo", "3a", 0, 0, 0], ["O", "18f", 0.0375, 0.2277, 0.4046], ["O", "18f", 0.0403, 0.1754, 0.8939]], "relaxed_in": "r²SCAN", "starting_structure": "a calculated one from the Alexandria database"}, "values": {"host_band_gap_eV": 3.72, "stable_charges": [1, 0], "further_charges_may_be_stable": true, "transition_levels": [{"charges": "+1/0", "above_valence_band_eV": 2.9, "below_conduction_band_eV": 0.82}]}, "ground_state": {"method": "r²SCAN", "program": "our DFT code", "energy_above_hull_meV_per_atom": 8, "magnetic_order": "none"}, "notes_on_the_results": {"notes": ["Charges from +1 to −1 were calculated, in a supercell of 57 atoms whose images lie 9.9 Å apart. There, at one mean-value k-point, away from Γ, VASP relaxed ten defect structures with PBEsol, and then, with r²SCAN, the best at each charge that the defect held. A relaxation stops, often at its first step in the second functional, once it is predicted to gain under 4 meV more in the first or 8 meV in the second, and that gain is counted. One that runs out of steps may have up to 50 meV left. The size correction (after Kumagai and Oba) uses a static permittivity of 22 to 36 by axis. Of two sites it is on the one that is lowest at a charge of +1, by 0.10 eV in PBEsol. Its other charges were started only there, and on another site its levels may differ.", "VASP then ran HSE06 on two of the defect's structures and on the perfect cell, with the atoms held. Those are the states that were stable in r²SCAN or might become so, and the hybrid hasn't tested any other charge. The valence-band top is the perfect cell's highest level, moved by r²SCAN's step from its k-point to the true top, and the gap of 3.7 eV is HSE06's by our DFT code.", "As the Fermi level rises through the gap, the defect's charge goes from +1 to 0. (+1/0) lies 2.90 eV above the valence-band top and 0.82 eV below the conduction-band bottom. No negative state was found to be stable in the gap (but no starting structure put a second electron into the first one's distortion).", "Counting from the valence-band top, the study from r²SCAN's energies, in the same gap, has (+1/0) at 2.66 eV. That study's energy at a charge of 0 isn't plain r²SCAN's, whose self-interaction tends to spread a carrier. The trapped electron's energy is taken from its orbital, as calculated in the same structure without that carrier.", "At a charge of +1, it has 1 Mo at 2.44 Å, 3 La at 2.52 to 2.68 Å and 2 O at 2.71 Å, where O had 1 Mo at 1.95 Å, 3 La at 2.57 to 2.76 Å and 2 O at 2.67 Å. At a charge of 0, with one unpaired electron and 82% of the atoms' spin on one Mo, it has 1 Mo at 2.36 Å, 3 La at 2.53 to 2.73 Å and 2 O at 2.66 to 2.83 Å, where O had 1 Mo at 1.95 Å, 3 La at 2.57 to 2.76 Å and 2 O at 2.67 Å.", "With self-interaction taken out, the study in r²SCAN traps an electron 1.06 eV from the conduction-band bottom, at a charge of 0. Methods can differ by half an eV or more on such a carrier, even on one structure.", "At a charge of −1 the extra electrons spread widely from each of the search's usual starting structures that settled in PBEsol, whose conduction band lies too low. A DX centre isn't ruled out."]}, "run_times": {"this_property": ["Our DFT code, r²SCAN single point (19 atoms, 54 k-points): 9 s on 4 vCPUs (Intel Xeon 6975P-C).", "Our DFT code, HSE06 single point with band energies (19 atoms, 54 k-points, bands at 2 k-points): 2.5 min on 16 vCPUs (AMD EPYC).", "Our DFT code, r²SCAN single point with band energies (19 atoms, 81 k-points, bands at 4 k-points): 19 s on 4 vCPUs (Intel Xeon Platinum 8488C).", "Our DFT code, r²SCAN DFPT Γ-point phonons, permittivity and Born charges with their ground state (19 atoms, 54 k-points, further k-points of its own for the field's response): 2.0 min on 4 vCPUs (Intel Xeon 6975P-C).", "pydefect, finite-size charge corrections, 15 runs: 2 to 3 s each on 4 vCPUs (AMD EPYC), summing to 44 s.", "Its runs, timed or not, include those on the perfect crystal, and the semilocal search for the defect's structures."]}}